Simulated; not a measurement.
{"material": "amorphous SiO₂/largely crystalline HfO₂ with an oxide layer of 75% Mg and 25% Ta", "family": "dipole layers between amorphous silica and largely crystalline hafnia", "design": {"dopant": "Mg", "codopant": "Ta", "share": 25}, "added_cations_1e14_per_cm2": {"Mg": 5.44, "Ta": 1.81}, "method": "Learned potentials made this structure. NEP89 quenched the two films, and PET-MAD relaxed them, and then, with every mass set to 25 u, melted the middle of the stack at 5000 K, held it at 3200 K for 4.5 ps, cooled it to 1400 K in 9 ps and then to 100 K, and relaxed it. r²SCAN at 500 eV (PAW, Γ point, dipole correction) then relaxed it for up to 12 steps, towards 0.12 eV/Å. Atoms tagged 0 stayed where the potentials put them, and those tagged 2 moved as one body. The undoped stacks' and crystalline oxides' values were calculated beforehand in the DFT code, with the same PAW files. A threshold shift is the vacuum step of a blank, which is the same stack with a layer of HfO₂, less this stack's.", "check_against_measurements": "This method missed its check: for six elements, differences between mean shifts were 0.32 V off, where 0.25 was allowed and predicting no change gives 0.44. That supports a large change's direction, and not its size. The other quantities are unchecked.", "limits": "There is no silicon channel, gate metal or fixed charge, and the layer was put at the interface by hand. The potentials have no explicit long-range electrostatics. PET-MAD's energies favour large dipoles more than r²SCAN's do, so it probably exaggerates differences between layers. The slab's free faces can set its gap. The melt's height is fixed by an assumed volume for each oxide, which the added thickness mostly repeats.", "note": "This is one small glass. Its step scatters from glass to glass by 0.6 to 1.2 V, depending on the layer, so only the mean of many is a prediction. A state's shares are as the DFT code divides it among the atoms, and another division would give other shares.", "zero_of_the_shifts": "The blank only adds HfO₂ to HfO₂, which should shift nothing, yet its vacuum step lies 0.26 ± 0.05 V from that of the stack with no layer, for an unknown cause. So the zero of these shifts is unsure by about that much, and those from the blank were mostly more negative than the measured ones.", "threshold_shift_of_all_cells_V": {"mean": -0.267, "standard_error": 0.081, "cells": 128, "mean_from_the_stack_with_no_layer": -0.003}, "r2SCAN": {"vacuum_step_hafnia_less_silica_eV": -0.708, "slab_gap_eV": 3.767, "highest_filled_state_shares": {"Si": 0.0, "O": 0.96, "Hf": 0.04, "Mg": 0.0, "Ta": 0.0}, "lowest_empty_state_shares": {"Si": 0.01, "O": 0.41, "Hf": 0.08, "Mg": 0.03, "Ta": 0.47}, "threshold_shift_V": -0.836, "largest_force_left_eV_per_angstrom": 0.518, "dopants": {"Mg": {"effective_coordination_number": 4.16, "oxygen_bond_angstrom": 2.007, "share_of_its_oxygens_on_Si": 0.4, "share_of_its_oxygens_on_Hf": 0.6}, "Ta": {"effective_coordination_number": 4.18, "oxygen_bond_angstrom": 1.918, "share_of_its_oxygens_on_Si": 0.22, "share_of_its_oxygens_on_Hf": 0.56}}, "Si_O_Si_bridges": 41, "oxygens_on_one_Si": 14, "O_O_bonds": 0}, "structure_from_the_learned_potentials": {"cell_angstrom": [10.5, 10.5, 28.0], "elements": "Si O Si Si Si O O O O Si O O Si O O O O O Si O O Si O O Si Si O Si O Si O O O O Si O O Si O Si O O O Si Si O Si Si Si O Si O O O Si O O O O O O O O Si O O O O O Si O O Hf O Hf O O O O O O Hf O O O Hf Hf O Hf O O Hf Hf Hf O O Hf O Hf O O Hf Hf Hf O Hf O O O Hf O O Hf Hf Hf O O O O O O Hf O O Hf O O O O O O O O O O Hf O O Hf Hf O O O O O Mg O O O Mg Ta Mg O O O O Ta Mg O O Mg O Mg", "tags": "0000100111000100000111001101100111011011100001101100001110011011110010002212121222122121222221112111211221222211221221211221112222211111121111111111111111111111111", "positions_angstrom": [[8.664, 9.329, 6.056], [10.185, 8.838, 5.995], [7.684, 6.596, 5.909], [7.259, 2.282, 8.335], [9.336, 5.899, 13.544], [2.057, 10.131, 5.977], [5.978, 1.662, 7.542], [10.367, 5.676, 12.198], [5.432, 7.53, 11.402], [2.732, 2.344, 8.978], [9.453, 3.037, 5.063], [3.985, 9.291, 7.453], [4.941, 5.082, 6.083], [10.007, 10.038, 9.322], [10.035, 4.465, 7.312], [1.264, 8.725, 8.041], [8.048, 9.364, 7.576], [1.68, 3.224, 8.109], [7.469, 8.053, 8.376], [3.761, 9.126, 12.313], [3.632, 7.349, 9.439], [2.201, 9.469, 12.228], [6.226, 5.941, 5.566], [8.746, 0.332, 5.446], [5.235, 4.33, 8.997], [4.2, 6.535, 10.747], [8.416, 2.32, 7.22], [8.504, 10.259, 9.891], [4.098, 3.198, 9.212], [5.539, 1.998, 5.996], [4.389, 0.881, 5.725], [8.545, 5.028, 17.448], [8.232, 7.045, 13.273], [7.754, 1.126, 9.404], [3.386, 0.126, 6.767], [2.104, 2.041, 10.467], [0.379, 4.949, 9.738], [2.026, 5.938, 5.93], [10.45, 7.474, 10.052], [5.139, 9.199, 11.468], [6.73, 3.654, 8.987], [6.88, 1.986, 5.073], [7.811, 8.13, 5.308], [4.512, 8.522, 8.754], [0.859, 4.606, 8.226], [7.766, 8.76, 9.854], [1.848, 2.037, 12.097], [1.22, 8.806, 6.42], [9.928, 6.013, 10.565], [5.234, 5.366, 10.229], [9.922, 4.499, 5.683], [8.8, 5.603, 5.287], [1.813, 5.718, 7.531], [5.887, 7.891, 8.235], [9.531, 8.619, 17.016], [2.658, 3.272, 12.817], [0.808, 3.376, 17.208], [4.932, 5.23, 7.686], [3.539, 5.602, 5.464], [1.633, 9.325, 10.708], [2.173, 0.548, 12.655], [0.9, 5.006, 5.166], [4.814, 9.616, 9.923], [0.616, 8.858, 9.526], [8.363, 5.869, 10.547], [0.013, 6.083, 14.671], [4.967, 3.49, 5.772], [1.839, 7.519, 5.677], [1.477, 8.513, 13.318], [8.409, 1.913, 5.649], [7.998, 6.759, 7.524], [3.024, 1.074, 8.01], [6.262, 5.319, 21.412], [7.374, 3.569, 21.121], [7.524, 0.146, 18.813], [10.095, 0.067, 20.924], [9.121, 2.334, 15.861], [7.704, 1.82, 22.935], [8.832, 0.088, 11.468], [4.895, 1.817, 22.887], [10.094, 3.562, 20.919], [3.598, 0.066, 22.51], [4.09, 0.786, 16.137], [2.125, 0.066, 21.118], [7.375, 0.071, 21.122], [1.577, 7.51, 15.041], [1.01, 1.816, 21.4], [5.627, 7.105, 17.276], [1.012, 8.816, 21.403], [2.453, 8.817, 22.933], [2.453, 1.819, 22.926], [8.85, 3.566, 22.508], [1.012, 5.315, 21.402], [2.175, 3.46, 18.684], [6.704, 5.356, 19.248], [1.361, 0.375, 17.148], [6.263, 8.821, 21.41], [3.718, 3.938, 17.386], [1.334, 6.97, 18.62], [0.354, 8.603, 16.113], [4.846, 0.069, 20.927], [7.511, 6.824, 18.03], [3.875, 5.944, 16.6], [8.849, 0.069, 22.51], [7.706, 5.318, 22.937], [7.531, 3.213, 15.101], [10.147, 1.817, 22.88], [4.896, 5.318, 22.886], [2.124, 7.066, 21.119], [6.259, 1.82, 21.411], [1.521, 6.194, 16.747], [6.1, 9.564, 14.843], [3.598, 7.066, 22.511], [3.596, 3.566, 22.51], [2.389, 0.048, 18.763], [10.092, 7.065, 20.92], [4.896, 8.816, 22.883], [3.948, 9.398, 18.259], [2.453, 5.316, 22.932], [3.429, 7.931, 15.769], [9.671, 7.464, 18.181], [8.852, 7.067, 22.511], [7.706, 8.823, 22.937], [1.051, 1.796, 19.261], [4.946, 1.999, 17.465], [3.3, 6.578, 18.468], [4.845, 7.067, 20.927], [10.148, 5.315, 22.876], [4.845, 3.567, 20.928], [2.125, 3.568, 21.115], [10.148, 8.812, 22.879], [8.168, 8.019, 16.322], [1.347, 8.864, 19.298], [6.844, 8.676, 19.18], [6.339, 1.921, 19.257], [4.817, 9.468, 16.333], [1.116, 5.136, 19.313], [7.374, 7.07, 21.127], [10.323, 1.59, 17.387], [7.631, 3.6, 18.695], [6.228, 0.245, 17.37], [2.95, 5.47, 14.526], [6.617, 3.158, 16.989], [3.525, 1.811, 18.843], [5.346, 5.05, 15.432], [1.812, 5.122, 12.757], [7.692, 1.813, 13.575], [3.045, 6.042, 11.672], [5.664, 4.982, 12.774], [4.718, 7.751, 19.012], [9.254, 0.943, 13.025], [5.921, 0.703, 13.736], [0.233, 2.115, 12.537], [9.267, 10.047, 14.153], [5.449, 2.627, 14.392], [6.176, 10.156, 12.148], [4.521, 4.283, 13.945], [7.791, 8.64, 14.443], [8.798, 1.913, 18.71], [9.174, 10.108, 17.624], [6.935, 6.217, 11.779], [8.529, 4.587, 14.091], [10.364, 4.973, 16.458]]}, "structure_after_r2SCAN": {"cell_angstrom": [10.5, 10.5, 28.0], "elements": "Si O Si Si Si O O O O Si O O Si O O O O O Si O O Si O O Si Si O Si O Si O O O O Si O O Si O Si O O O Si Si O Si Si Si O Si O O O Si O O O O O O O O Si O O O O O Si O O Hf O Hf O O O O O O Hf O O O Hf Hf O Hf O O Hf Hf Hf O O Hf O Hf O O Hf Hf Hf O Hf O O O Hf O O Hf Hf Hf O O O O O O Hf O O Hf O O O O O O O O O O Hf O O Hf Hf O O O O O Mg O O O Mg Ta Mg O O O O Ta Mg O O Mg O Mg", "tags": "0000100111000100000111001101100111011011100001101100001110011011110010002212121222122121222221112111211221222211221221211221112222211111121111111111111111111111111", "positions_angstrom": [[8.664, 9.329, 6.056], [10.185, 8.838, 5.995], [7.684, 6.596, 5.909], [7.259, 2.282, 8.335], [9.377, 6.036, 13.335], [2.057, 10.131, 5.977], [5.978, 1.662, 7.542], [10.468, 5.805, 12.065], [5.561, 7.568, 11.382], [2.748, 2.358, 8.966], [9.453, 3.037, 5.063], [3.985, 9.291, 7.453], [4.941, 5.082, 6.083], [9.965, 10.106, 9.363], [10.035, 4.465, 7.312], [1.264, 8.725, 8.041], [8.048, 9.364, 7.576], [1.68, 3.224, 8.109], [7.469, 8.053, 8.376], [3.71, 8.944, 12.197], [3.667, 7.324, 9.516], [2.228, 9.555, 12.075], [6.226, 5.941, 5.566], [8.746, 0.332, 5.446], [5.277, 4.332, 8.977], [4.394, 6.536, 10.749], [8.416, 2.32, 7.22], [8.477, 10.319, 10.002], [4.11, 3.236, 9.228], [5.539, 1.998, 5.996], [4.389, 0.881, 5.725], [8.556, 5.25, 17.11], [8.271, 7.138, 12.983], [7.723, 1.145, 9.414], [3.386, 0.126, 6.767], [2.101, 2.067, 10.428], [0.48, 5.003, 9.736], [2.026, 5.938, 5.93], [10.523, 7.567, 10.039], [5.117, 9.222, 11.426], [6.762, 3.67, 8.95], [6.88, 1.986, 5.073], [7.811, 8.13, 5.308], [4.512, 8.522, 8.754], [0.859, 4.606, 8.226], [7.763, 8.794, 9.86], [1.876, 2.052, 12.058], [1.22, 8.806, 6.42], [10.0, 6.101, 10.462], [5.427, 5.428, 10.151], [9.922, 4.499, 5.683], [8.8, 5.603, 5.287], [1.813, 5.718, 7.531], [5.887, 7.891, 8.235], [9.558, 8.813, 16.679], [2.657, 3.332, 12.719], [0.774, 3.567, 16.719], [4.932, 5.23, 7.686], [3.539, 5.602, 5.464], [1.716, 9.509, 10.541], [2.403, 0.602, 12.562], [0.9, 5.006, 5.166], [4.776, 9.626, 9.887], [0.611, 8.971, 9.494], [8.455, 5.902, 10.353], [-0.068, 6.304, 14.521], [4.967, 3.49, 5.772], [1.839, 7.519, 5.677], [1.318, 8.634, 13.027], [8.409, 1.913, 5.649], [7.998, 6.759, 7.524], [3.024, 1.074, 8.01], [6.318, 5.566, 20.964], [7.429, 3.816, 20.673], [7.507, 0.43, 18.345], [10.15, 0.314, 20.476], [9.151, 2.304, 15.091], [7.76, 2.067, 22.487], [8.783, 0.232, 11.555], [4.951, 2.064, 22.439], [10.15, 3.809, 20.471], [3.653, 0.313, 22.062], [4.248, 0.756, 15.343], [2.181, 0.313, 20.67], [7.431, 0.318, 20.674], [1.568, 7.659, 14.74], [1.066, 2.063, 20.952], [5.647, 7.428, 16.887], [1.068, 9.064, 20.955], [2.509, 9.064, 22.485], [2.508, 2.066, 22.478], [8.905, 3.814, 22.06], [1.067, 5.562, 20.953], [2.184, 3.668, 18.172], [6.657, 5.58, 18.811], [1.39, 0.628, 16.651], [6.318, 9.068, 20.962], [3.678, 4.195, 16.846], [1.383, 7.22, 18.273], [0.45, 8.767, 15.894], [4.902, 0.316, 20.479], [7.546, 7.061, 17.699], [3.846, 6.169, 16.247], [8.905, 0.316, 22.062], [7.762, 5.565, 22.489], [7.382, 3.423, 14.591], [10.203, 2.064, 22.432], [4.952, 5.565, 22.438], [2.18, 7.314, 20.671], [6.315, 2.067, 20.962], [1.567, 6.378, 16.443], [6.148, 9.466, 14.499], [3.654, 7.313, 22.063], [3.651, 3.814, 22.062], [2.401, 0.302, 18.294], [10.148, 7.312, 20.472], [4.951, 9.063, 22.435], [3.961, 9.648, 17.834], [2.508, 5.563, 22.484], [3.417, 8.112, 15.387], [9.662, 7.677, 17.868], [8.907, 7.314, 22.063], [7.761, 9.07, 22.489], [1.136, 2.024, 18.808], [4.912, 2.184, 16.592], [3.341, 6.838, 18.114], [4.9, 7.314, 20.478], [10.203, 5.562, 22.428], [4.9, 3.814, 20.48], [2.18, 3.815, 20.667], [10.203, 9.059, 22.431], [8.232, 8.153, 15.97], [1.359, 9.135, 18.858], [6.845, 8.959, 18.752], [6.434, 2.15, 18.848], [4.912, 9.437, 15.973], [1.145, 5.338, 18.86], [7.43, 7.317, 20.679], [10.316, 1.779, 16.789], [7.602, 3.807, 18.297], [6.232, 0.527, 16.867], [2.835, 5.668, 14.275], [6.686, 3.337, 16.511], [3.58, 2.013, 18.067], [5.316, 5.483, 14.961], [1.807, 5.136, 12.588], [7.369, 1.858, 13.346], [3.503, 5.77, 11.829], [6.028, 4.717, 12.584], [4.74, 8.022, 18.626], [9.171, 1.147, 13.174], [5.615, 0.744, 13.68], [0.288, 2.076, 12.508], [9.25, 10.138, 14.111], [5.184, 2.922, 14.405], [6.0, 10.36, 12.017], [4.48, 4.566, 13.565], [7.84, 8.704, 14.108], [8.842, 2.183, 18.118], [9.183, 10.32, 17.21], [7.05, 6.17, 11.612], [8.618, 4.664, 13.704], [10.372, 5.269, 16.269]]}, "run_times": ["melt and quench of 2 cells with the learned potential PET-MAD, 64 runs (163 atoms): 2,509 to 5,820 s each on 4 vCPUs (AMD EPYC, Intel Xeon).", "r²SCAN relaxation, 128 runs (163 atoms): 96 to 949 s each on 16 vCPUs (AMD EPYC, Intel Xeon).", "HSE06 single point, 4 runs (163 atoms): 372 to 1,101 s each on 16 vCPUs (AMD EPYC, Intel Xeon)."]}